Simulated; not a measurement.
{"formula": "Ba6Se3SCl2", "space_group": "C2/m", "property": "relaxed structure and formation energy", "method": {"name": "r²SCAN+rVV10", "program": "dft"}, "notes": ["A learned potential took the relaxation's first steps, and DFT finished it. No distortion of lower symmetry was looked for, except any that an order of spins or orbitals brings, so the crystal may be unstable against one.", "The hull is built from a list of measured and predicted phases of these elements, in the same method. Most of those were relaxed by a learned potential and then loosely by DFT, which in a few left the potential's cell as it was.", "The states at the Fermi level are averaged over about 0.1 eV.", "A label such as Ba1 counts that element's sites, in the structure's order.", "Our list of phases has no other structure of this formula, so none was compared."], "values": {"formation_energy_eV_per_atom": -2.365, "energy_above_hull_meV_per_atom": 9, "cohesive_energy_eV_per_atom": 4.63, "band_gap_eV": 0.0, "states_at_fermi_level_per_eV_per_atom": 0.33, "unenhanced_sommerfeld_coefficient_mJ_per_K2_per_mol_of_atoms": 0.77, "density_g_per_cm3": 4.78, "volume_Å3_per_atom": 33.69, "magnetic_order": "none", "dimensions_of_bonding": 3, "is_polar": false, "nearest_neighbours_Å": {"Ba–S": 3.17, "Ba–Se": 3.2, "Ba–Cl": 3.26}, "neighbours": {"Ba1": "1 S at 3.17 Å, 3 Se (2 at 3.22 and 1 at 3.28 Å) and 2 Cl at 3.26 Å [BaSSe₃Cl₂ octahedron]", "Ba2": "1 S at 3.17 Å, 3 Se (2 at 3.20 and 1 at 3.26 Å) and 2 Cl at 3.26 and 3.27 Å [BaSSe₃Cl₂ octahedron]", "Se1": "6 Ba (4 at 3.20 and 2 at 3.28 Å)", "Se2": "6 Ba (2 at 3.20, 2 at 3.22 and 2 at 3.26 Å)", "S": "6 Ba at 3.17 Å", "Cl": "6 Ba (4 at 3.26 and 2 at 3.27 Å)"}, "lowest_mixture_of_other_formulas": [{"formula": "Ba6Se5Cl", "space_group": "C2/m", "share_of_atoms": 0.6, "formation_energy_eV_per_atom": -2.385, "structure_is_from": "Alexandria"}, {"formula": "Ba6S5Cl", "space_group": "C2/m", "share_of_atoms": 0.2, "formation_energy_eV_per_atom": -2.439, "structure_is_from": "Alexandria"}, {"formula": "BaCl2", "space_group": "Pnma", "share_of_atoms": 0.15, "formation_energy_eV_per_atom": -3.03, "structure_is_from": "the Materials Project"}, {"formula": "Ba", "share_of_atoms": 0.05}], "energy_above_that_mixture_meV_per_atom": 9}, "structure": {"cell": {"a": 7.943, "b": 13.771, "c": 7.85, "beta": 109.67}, "sites": [["Ba", "4i", 0.2598, 0, 0.7514], ["Ba", "8j", 0.2457, 0.3378, 0.7506], ["Se", "2a", 0, 0, 0], ["Se", "4g", 0, 0.3309, 0], ["S", "2d", 0, 0.5, 0.5], ["Cl", "4h", 0, 0.1662, 0.5]], "relaxed_in": "r²SCAN+rVV10", "before_relaxation": {"source": "a calculated one from the Alexandria database", "space_group": "C2/m", "cell": {"a": 8.059, "b": 13.931, "c": 7.967, "beta": 109.66}, "sites": [["Ba", "4i", 0.2623, 0, 0.7531], ["Ba", "8j", 0.2454, 0.3388, 0.7527], ["Se", "2a", 0, 0, 0], ["Se", "4g", 0, 0.3307, 0], ["S", "2d", 0, 0.5, 0.5], ["Cl", "4h", 0, 0.1662, 0.5]]}}, "notes_on_the_results": {"notes": ["Through its 3 Se, 1 S and 2 Cl, each Ba shares edges with 12 Ba, and corners with 6 Ba (Ba–S/Se/Cl–Ba 177 to 180°).", "The formation energy is relative to bcc Ba, trigonal Se, orthorhombic S₈ and Cl₂ molecules.", "No moments survive from a start with parallel spins."], "on_the_method": {"known_error": "On compounds with a large volume per atom in our tests, it missed measured formation enthalpies by 0.06 eV per atom and volumes by 1.7% on average. Its competing phases and elements may have used any of our builds. Put on one zero, their energies agreed within 0.13 meV per atom in nine of ten, but about one magnetic run in fifty ended in another state."}}, "run_times": {"relaxation_and_ground_state": ["The learned potential PET-MAD, first guess at the structure, which DFT may not use (12 atoms): 10 s on 4 vCPUs (AMD EPYC).", "r²SCAN+rVV10 single point (12 atoms, 3×3×3 k-mesh, spin-polarised): 44 s on 4 vCPUs (Intel Xeon).", "r²SCAN+rVV10 single point, 3 runs (12 atoms): from 15 s (100 k-points, light settings) to 17 s (100 k-points, spin-polarised, light settings) on 16 vCPUs (Intel Xeon), summing to 49 s.", "r²SCAN+rVV10 relaxation (12 atoms, 96 k-points, 4 steps): 16 s on 16 vCPUs (Intel Xeon).", "r²SCAN+rVV10 single point with band energies (12 atoms, 5×5×5 k-mesh, bands at 186 k-points): 28 s on 16 vCPUs (Intel Xeon).", "Together these used 28 vCPU-minutes."]}}